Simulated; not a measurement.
{"step": "the O vacancy + H₂ → 2 H on its cations", "site": "a vacancy of O", "place": "5.1 Å into the amorphous Al₂O₃ from interface 2, amorphous InGa₃Zn₂O₈ over amorphous Al₂O₃", "stack": "amorphous Al₂O₃ on amorphous InGa₃Zn₂O₈", "series": ["the reactions of one O vacancy (at O234, a vacancy of O) in a stack of amorphous Al₂O₃ on amorphous InGa₃Zn₂O₈, by the reagent", "the step the O vacancy + H₂ → 2 H on its cations, at the O vacancy of amorphous Al₂O₃ in a stack of amorphous Al₂O₃ on amorphous InGa₃Zn₂O₈, by its depth at interface 2, amorphous InGa₃Zn₂O₈ over amorphous Al₂O₃", "the O vacancy + H₂ → 2 H on its cations, at the vacancy that O234 leaves in a stack of amorphous Al₂O₃ on amorphous InGa₃Zn₂O₈, and in stacks made from the same glass, by the channel's share of In among In and Ga"], "model": "The clean cell has 270 atoms and is 11.0 × 11.0 Å in the plane. It repeats 14 Å of amorphous InGa₃Zn₂O₈ and 11 Å of amorphous Al₂O₃, with no vacuum. The periodic stack has 14 Å of amorphous InGa₃Zn₂O₈ and 11 Å of amorphous Al₂O₃, with two abrupt interfaces and no hydrogen. Both glasses were melted and quenched together, with walls to keep their cations from mixing, on the learned potential NEP89, and then annealed on the learned potential PET-MAD, while a restraint kept the layers from polarising along the normal. This one was chosen from 8 that r²SCAN relaxed, by their energies, gaps, built-in fields and odd coordinations. It was quenched as InGaZnO₄, and Ga then replaced half of the In, evenly in depth and on the sites with fewer neighbours. r²SCAN aged it by keeping whichever of 1022 local disturbances lowered it, and relaxed its atoms and its period at a fixed area. The glass rearranged on that replacement, with atoms moving by up to 2.2 Å, so a site may have other neighbours than in the InGaZnO₄ stack. It is one model of many possible local structures.", "method": "Plane-wave PAW DFT in our DFT code, with waves that fade out about a cutoff of 510 eV and end at 561, the one k-point (¼, ¼, ¼) and 0.01 eV of Gaussian smearing. A model of springs sketched routes for this step, with its possible partners and the sides from which they meet. A learned potential followed those, and proposed 4 routes. The meta-GGA r²SCAN took a single point at each one's top, and relaxed the ends of the lowest 3, with all atoms free in a fixed lattice. It ran a climbing-image nudged elastic band of five inner images on 2 of them, and the one with about the lowest top is given, with a preference for the named bonds and for low ends. The screened hybrid HSE06 then relaxed that route's ends and band again. The values in the double range-separated hybrid HISS are single points on HSE06's structures. The values in r²SCAN+rVV10 and the GGA RPBE are single points on r²SCAN's structures. The periodic images of each stage's fitted dipole are removed by this study's own model of layered dielectrics. Every functional's start, top and end were solved with a search for lower electronic states. This is one step at one site of one model, and another mechanism can be lower. The energies have no vibrations, tunnelling or temperature.", "known_errors": "Against 10 measured activation energies of H₂'s reaction with dangling bonds and of the H's loss, with zero-point terms, HSE06 was 0.35 eV off on average (16% of their size). That missed our marks, but beat predicting no change between like cases. The others' mean misses were: HISS 0.36 eV (17%), r²SCAN 0.39 eV (18%). At the Si and Ge of a channel, its barriers counted from H₂ in the gas were on average 0.33 eV too low (21%), and its energies to free an H atom 0.48 eV too high (18%). Some of the measured barriers count from H₂ dissolved in the oxide, which could move that first error by 0.1 eV (6%) either way. Those are all in Si, SiGe, SiC or SiO₂, and no other material's, passivant's or step's energy was checked. In 162 cases drawn at random, a wider search from another seed found a top over 0.1 eV lower in r²SCAN for 11, by up to 1.05 eV (65% of its barrier). In 124 cases, VASP's r²SCAN barrier on the same structures differed by 0.01 eV on average (0.9%). A site alone was relaxed once from the clean stack's structure, with no search for lower forms. ", "notes": ["In r²SCAN another route's start, with the reactants placed otherwise, lies 0.10 eV under this one's, so the barrier from there is that much higher.", "The two paths differ in whether O82–Al149 and O82–Al176 change, so some of the functionals' spread may come from that."], "conventions": "The reaction energy is the end's less the start's. Each is this route's own local minimum, with the reactants or the products side by side, and their lowest form can lie well under it. Atoms keep their numbers in the clean stack, but for added ones and the site's own H, which follow those, and z runs across the layers. Each near atom is given in one periodic image, so a bond may cross the cell's edge. An IAO charge is an atom's charge in our DFT code's intrinsic atomic orbitals.", "bonds_in_HSE06": {"broken": ["O82–Al149", "H271–H272"], "formed": ["O82–Al176", "Al150–H271", "Al158–H272", "Al167–H271"]}, "barrier_eV": {"HSE06": 0.81, "HISS": 0.88, "r²SCAN": 0.79, "r²SCAN+rVV10": 0.81, "RPBE": 0.81}, "reverse_barrier_eV": {"HSE06": 1.82, "HISS": 2.07, "r²SCAN": 1.7, "r²SCAN+rVV10": 1.68, "RPBE": 1.38}, "reaction_energy_eV": {"HSE06": -1.01, "HISS": -1.19, "r²SCAN": -0.91, "r²SCAN+rVV10": -0.87, "RPBE": -0.56}, "eV over the neutral site alone and H₂ in the gas": {"start": {"HSE06": 0.67, "HISS": 0.59, "r²SCAN": 0.57, "r²SCAN+rVV10": 0.45, "RPBE": 1.05}, "top": {"HSE06": 1.48, "HISS": 1.47, "r²SCAN": 1.37, "r²SCAN+rVV10": 1.26, "RPBE": 1.87}, "end": {"HSE06": -0.34, "HISS": -0.6, "r²SCAN": -0.34, "r²SCAN+rVV10": -0.42, "RPBE": 0.49}}, "agreement_of_the_functionals": {"spread_of_the_barrier": "0.09 eV, or 11% of HSE06's barrier", "all_give_the_reaction_energy_one_sign": true}, "paths": {"HSE06": {"distance_along_it_angstrom": [0.0, 1.08, 3.1, 4.42, 5.84, 7.26, 8.73], "uncorrected_energy_eV": [0.0, 0.01, 0.21, 0.81, -0.27, -0.91, -1.01], "lengths_angstrom": {"O82–Al149": [2.16, 2.42, 2.21, 2.14, 2.13, 2.21, 2.58], "O82–Al176": [2.48, 2.25, 2.45, 2.51, 2.53, 2.43, 2.1], "Al150–H271": [3.96, 4.06, 2.65, 2.13, 1.92, 1.76, 1.74], "Al158–H272": [4.61, 4.2, 3.3, 2.81, 2.33, 1.62, 1.69], "Al167–H271": [3.18, 3.68, 2.43, 1.91, 1.62, 1.55, 1.6], "H271–H272": [0.74, 0.74, 0.75, 1.07, 2.09, 2.16, 2.28]}}, "r²SCAN": {"distance_along_it_angstrom": [0.0, 0.13, 1.52, 2.3, 3.58, 5.07, 6.47], "uncorrected_energy_eV": [0.0, 0.0, 0.22, 0.27, 0.79, -0.38, -0.92], "lengths_angstrom": {"Al150–H271": [3.98, 3.87, 2.99, 2.63, 2.13, 1.93, 1.74], "Al158–H272": [4.64, 4.63, 3.69, 3.3, 2.79, 2.15, 1.61], "Al167–H271": [3.2, 3.12, 2.74, 2.41, 1.91, 1.61, 1.55], "H271–H272": [0.74, 0.74, 0.74, 0.75, 1.07, 2.06, 2.18]}}}, "hydrogen's_vibrations_in_r²SCAN": {"moving_atoms_with_all_others_held": ["H271", "H272"], "harmonic_modes_per_cm": {"start": [341, 427, 501, 593, 738, 4457], "top": ["726i", 783, 1160, 1188, 1430, 1619], "end": [590, 738, 884, 1139, 1781, 2298], "H₂ in the gas": [4437]}, "zero_point_energy_to_add_eV": {"barrier": {"H": -0.054, "D": -0.039}, "top_over_H₂_in_the_gas": {"H": 0.11, "D": 0.08}, "reverse_barrier": {"H": -0.077, "D": -0.055}, "reaction_energy": {"H": 0.023, "D": 0.016}}}, "rates": {"about": "Estimates as (kT/h) exp(−barrier/kT), with any zero-point term above, and with no entropy or tunnelling. They are for atoms that already lie as at that end, so the supply of a reactant isn't in them. A barrier under 0.15 eV has none, nor has a path with no top between its ends, or an end that is held or that lies over a dip. The isotope ratio is from the harmonic partition functions of the modes above. An error of 0.1 eV is a factor of 18 at 125 °C, and of 6 at 400 °C.", "forward at 125 °C": {"log10_per_second": {"HSE06": 3.3, "HISS": 2.5, "r²SCAN": 3.6, "r²SCAN+rVV10": 3.3, "RPBE": 3.3}, "spread_in_decades": 1.1, "rate_over_that_with_D_for_every_moving_H": 2.7}, "forward at 400 °C": {"log10_per_second": {"HSE06": 7.5, "HISS": 7.0, "r²SCAN": 7.6, "r²SCAN+rVV10": 7.5, "RPBE": 7.5}, "spread_in_decades": 0.6, "rate_over_that_with_D_for_every_moving_H": 2.3}, "reverse at 125 °C": {"log10_per_second": {"HSE06": -9.1, "HISS": -12.3, "r²SCAN": -7.6, "r²SCAN+rVV10": -7.4, "RPBE": -3.6}, "spread_in_decades": 8.7, "rate_over_that_with_D_for_every_moving_H": 2.2}, "reverse at 400 °C": {"log10_per_second": {"HSE06": 0.1, "HISS": -1.8, "r²SCAN": 1.0, "r²SCAN+rVV10": 1.1, "RPBE": 3.4}, "spread_in_decades": 5.2, "rate_over_that_with_D_for_every_moving_H": 1.8}}, "electrons_in_HSE06": {"gap of amorphous InGa₃Zn₂O₈, eV": 2.86, "start": {"iao_charges": {"H271": 0.04, "H272": 0.01, "Al167": 0.97, "Al158": 1.09, "Al150": 1.08}, "localised orbitals over the valence edge of amorphous InGa₃Zn₂O₈": [{"eV": 1.93, "spin": "both", "filling": 1.0, "largest_shares": {"Al167": 0.27, "Al158": 0.19, "Al150": 0.12, "O236": 0.09}}]}, "top": {"iao_charges": {"H271": -0.01, "H272": -0.19, "Al167": 1.11, "Al158": 1.2, "Al150": 1.15}, "localised orbitals over the valence edge of amorphous InGa₃Zn₂O₈": [{"eV": 2.09, "spin": "both", "filling": 1.0, "largest_shares": {"H272": 0.28, "H271": 0.16, "Al167": 0.11, "Al158": 0.07}}]}, "end": {"iao_charges": {"H271": -0.27, "H272": -0.26, "Al167": 1.28, "Al158": 1.22, "Al150": 1.22}, "localised orbitals over the valence edge of amorphous InGa₃Zn₂O₈": [{"eV": 0.39, "spin": "both", "filling": 1.0, "largest_shares": {"H272": 0.31, "O201": 0.13, "O251": 0.07, "O207": 0.07}}]}}, "ends_in_HSE06": {"start": [{"atom": "H271", "bonds_angstrom": {"H272": 0.739}}, {"atom": "H272", "bonds_angstrom": {"H271": 0.739}}, {"atom": "Al167", "bonds_angstrom": {"O201": 1.768, "O220": 1.823, "O213": 1.883}, "bond_angles_degrees": [96.2, 106.6, 106.8]}, {"atom": "Al158", "bonds_angstrom": {"O236": 1.718, "O267": 1.778, "O249": 1.88}, "bond_angles_degrees": [100.5, 108.5, 126.2]}, {"atom": "Al150", "bonds_angstrom": {"O270": 1.847, "O233": 1.859, "O219": 1.942, "O199": 1.982, "O236": 2.059}}], "end": [{"atom": "H271", "bonds_angstrom": {"Al167": 1.604, "Al150": 1.736}, "bond_angles_degrees": [141.5]}, {"atom": "H272", "bonds_angstrom": {"Al158": 1.692}}, {"atom": "Al167", "bonds_angstrom": {"H271": 1.604, "O201": 1.728, "O220": 1.764, "O213": 1.797}, "bond_angles_degrees": [94.3, 101.2, 108.8, 110.3, 116.3, 125.8]}, {"atom": "Al158", "bonds_angstrom": {"H272": 1.692, "O236": 1.736, "O267": 1.764, "O249": 1.801}, "bond_angles_degrees": [80.6, 86.2, 112.2, 114.4, 118.3, 139.8]}, {"atom": "Al150", "bonds_angstrom": {"H271": 1.736, "O233": 1.827, "O270": 1.845, "O236": 1.942, "O219": 1.947, "O199": 1.986}}]}, "near_atoms_in_HSE06_angstrom": {"start": {"H272": [0.14, 1.66, -0.84], "H271": [0.65, 1.2, -0.58], "Al159": [-1.34, 0.79, 1.09], "O251": [0.31, 1.31, 1.66], "O220": [1.44, -0.34, -1.96], "O219": [-2.1, -0.61, 0.27], "O199": [-1.4, -0.51, -2.03], "Al167": [1.31, -1.89, -1.0], "O249": [-0.78, -0.97, 2.45], "O71": [-2.04, 1.84, -0.24], "Al158": [-0.2, -2.38, 1.36], "Al150": [-1.53, -2.1, -0.84], "Al183": [0.01, 0.1, -2.9], "O201": [2.37, -1.7, 0.4], "Al145": [-2.78, 0.41, -1.16], "Al187": [0.49, 0.28, 3.1], "Al188": [2.97, 0.7, -1.9], "O236": [-1.58, -3.28, 0.85], "O205": [0.11, 1.77, -3.41], "O79": [-0.48, 3.72, -1.3], "Al152": [2.67, -1.88, 2.21], "O267": [1.16, -3.01, 2.32], "O228": [2.38, 2.39, -2.21], "O99": [2.0, -0.59, 3.5], "O212": [1.82, 3.62, 0.29], "Al190": [3.94, -0.92, 0.06], "O270": [-1.1, -3.56, -1.88], "O213": [2.23, -2.97, -2.24], "O200": [3.97, -0.85, -1.8], "O233": [-3.29, -2.69, -0.82], "Al156": [1.51, 3.98, -1.44], "Al141": [-4.29, -1.69, 0.26], "Al151": [-3.06, -4.22, 0.14], "Al176": [4.22, 3.25, -2.06], "O82": [3.81, 3.21, -4.51], "Al149": [3.11, 2.97, -6.53]}, "top, those over 0.1 Å from the start": {"H272": [0.0, 0.0, 0.0], "H271": [0.01, -1.07, -0.05], "Al159": [-1.2, 0.65, 0.99], "O251": [0.34, 1.43, 1.75], "O219": [-2.33, -0.74, 0.25], "Al167": [1.4, -1.89, -1.07], "Al150": [-1.63, -2.14, -0.88], "O236": [-1.55, -3.29, 0.75], "O233": [-3.35, -2.78, -0.89]}, "end, those over 0.1 Å from the start": {"H272": [0.84, -0.96, 1.43], "H271": [0.16, -1.99, -0.49], "Al167": [1.59, -1.86, -1.22], "O249": [-0.99, -1.02, 2.75], "Al158": [-0.24, -2.24, 1.67], "O201": [2.49, -1.95, 0.25], "Al187": [0.44, 0.18, 3.02], "O236": [-1.42, -3.16, 0.79], "Al152": [2.54, -1.91, 2.15], "O267": [1.13, -3.1, 2.38], "O99": [1.95, -0.61, 3.6], "O213": [2.25, -3.0, -2.44], "Al176": [4.23, 3.27, -2.19], "O82": [3.9, 3.2, -4.26], "Al149": [3.04, 2.97, -6.69]}}, "other_routes_in_r²SCAN": ["Its top lies 0.18 eV over the given one's."], "run_times": ["r²SCAN relaxation in our DFT code (270 atoms): 85 s on 16 vCPUs (AMD EPYC).", "r²SCAN single point with a search for lower states in our DFT code, 5 runs (269 to 271 atoms): 137 to 328 s each on 16 vCPUs (AMD EPYC, Intel Xeon).", "sketches of the reaction's routes from a model of springs: 6 s on 2 vCPUs (AMD EPYC).", "searches for saddles and their ends with a learned potential, and not DFT (271 atoms): 73 s on one shared H100.", "r²SCAN single point in our DFT code, 4 runs (271 atoms): 40 to 72 s each on 16 vCPUs (AMD EPYC, Intel Xeon).", "r²SCAN relaxation of a reaction's end in our DFT code, 7 runs (269 to 271 atoms): 113 to 233 s each on 16 vCPUs (Intel Xeon).", "r²SCAN elastic band in our DFT code, 2 runs (271 atoms): 1,045 to 1,298 s each on 16 vCPUs (AMD EPYC).", "HSE06 relaxation in our DFT code (270 atoms): 25 s on one H200.", "HSE06 single point with a search for lower states in our DFT code (270 atoms): 588 s on 32 vCPUs (AMD EPYC).", "HSE06 relaxation of a reaction's end in our DFT code, 3 runs (269 to 271 atoms): 17 to 28 s each on one H200.", "HSE06 elastic band in our DFT code (271 atoms): 147 s on one H200.", "HSE06 single point with a search for lower states in our DFT code, 4 runs (269 to 271 atoms): 34 to 43 s each on one H200.", "HISS single point with a search for lower states in our DFT code, 4 runs (269 to 271 atoms): 48 to 94 s each on one H200.", "HISS single point with a search for lower states in our DFT code (270 atoms): 559 s on 32 vCPUs (AMD EPYC).", "RPBE single point with a search for lower states in our DFT code, 5 runs (269 to 271 atoms): 103 to 258 s each on 16 vCPUs (AMD EPYC, Intel Xeon).", "r²SCAN+rVV10 single point with a search for lower states in our DFT code, 5 runs (269 to 271 atoms): 124 to 374 s each on 16 vCPUs (AMD EPYC, Intel Xeon).", "r²SCAN displacements of hydrogen in our DFT code, 3 runs (271 atoms): 333 to 632 s each on 16 vCPUs (AMD EPYC, Intel Xeon)."]}